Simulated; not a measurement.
{"formula": "Cu3SbSe4", "space_group": "I-42m", "property": "dilute substitutional solute", "of": {"solute": "Al"}, "method": {"name": "r²SCAN supercell, relaxed in a fixed cell and corrected for its strain", "program": "dft", "known_error": "In pure non-magnetic metals, plain r²SCAN missed 22 measured heats of solution by 0.13 eV on average and up to 0.5, 32 changes of volume by 0.6 Å³ and up to 3.8, with transition metals' the worst, and 18 bindings with a vacancy by 0.07 eV and up to 0.2, and all three heats at saturation were 0.3 to 0.7 eV too high; no compound was checked."}, "notes": ["One atom of Al took the place of one of Sb or Cu or Se in a supercell of 48 atoms that repeats every 10.6 Å, and the atoms were relaxed in the fixed cell. Each of four unlike sites was calculated.", "An element's sites are numbered in the order in which the structure lists them.", "The values leave out spin–orbit coupling.", "The remaining notes are on the crystal's structure and ground state.", "r²SCAN puts Cu's and Ag's filled d levels too high, so such a compound's gap is typically 0.6 to 1.1 eV too narrow, and can close."], "caution": "The crystal's structure or ground state is in some doubt; see the notes after the results.", "structure": {"cell": {"a": 5.665, "c": 11.284}, "sites": [["Cu", "2a", 0, 0, 0], ["Cu", "4d", 0, 0.5, 0.25], ["Sb", "2b", 0, 0, 0.5], ["Se", "8i", 0.2343, 0.2343, 0.1336]], "relaxed_in": "r²SCAN", "starting_structure": "a measured one from the Crystallography Open Database"}, "values": {"replaces": "Sb", "heat_of_solution_from_its_element_eV": -2.64, "chemical_potential_of_the_replaced_atom_for_that_heat_from_its_element_eV": -0.5, "heat_of_solution_at_saturation_eV": -0.15, "change_of_volume_Å3_per_solute_atom": -16.2}, "ground_state": {"method": "r²SCAN", "program": "dft", "energy_above_hull_meV_per_atom": 0, "magnetic_order": "none"}, "notes_on_the_results": {"notes": ["Its heat of solution on Sb is −2.64 eV, counted from fcc Al (space group Fm-3m), so dissolving it gives off heat. That is for the growth of the host that favours the solute most, with a chemical potential, counted from the element at 0 K, of −0.50 eV for Sb, in equilibrium with solid CuSe from our own calculations and solid Sb₂Se₃ from the Materials Project. The heat would be −1.27 eV on Cu2, −1.25 eV on Cu1 and 1.07 eV on Se, in the growth that favours each. So those differences needn't be site preferences. The Al prefers the site of Sb to that of Cu2 by 1.37 eV where the host is grown poorest in Sb or Cu, and the site of Sb to that of Cu2 by 1.27 eV where it is poorest in Se. At saturation the heat on Sb is −0.15 eV, with chemical potentials, counted from the elements at 0 K, of −2.48 eV for Al and −0.50 eV for Sb, in equilibrium with solid CuSe from our own calculations and solid Cu₂AlSe₃ from OQMD. That heat depends on how stable solid CuSe and solid Cu₂AlSe₃ really are, for which only a predicted structure was used. With little or no cost even then, it may dissolve far beyond the dilute limit, or form a compound that isn't listed.", "With the Al on Sb, relaxing moves the nearest atoms: 4 Se by 0.19 Å inwards. The Al stays on the site, and as nearest neighbours has 4 Se at 2.42 Å. By the cell's stress and the host's bulk modulus, each atom of Al would shrink the crystal by 16.2 Å³, or 71% of a mean atom's volume. For the fixed cell's strain, 0.03 eV has been taken off its energy there. For a large misfit, larger cells changed the heats by up to 0.2 eV in our three tests, and may change them by more. This state has no moments, and no run started with one on the solute.", "On Cu2 the Al would change the volume by +13.7 Å³, and has 4 Se at 2.41 Å. On Cu1 it would change the volume by +13.6 Å³, and has 4 Se at 2.40 Å. On Se it would change the volume by +3.1 Å³, and has 3 Cu at 2.47 Å and 1 Sb at 2.94 Å.", "No site between the atoms was calculated. Each cell was relaxed again after the Al had been pushed 0.3 Å off its place, so that no symmetry could hold it. That gained no more than 0.02 eV. A lower form may still have been missed. Zero-point motion and the entropy of vibrations are left out.", "The remaining notes are on the crystal's structure and ground state.", "Learned potentials relaxed some other structures of this formula and put them higher, and DFT didn't calculate them, so one may still be lower."]}, "run_times": {"this_property": ["Choice of a supercell: 3 s on 16 vCPUs (AMD EPYC).", "r²SCAN single point (8 atoms, 900 k-points): 46 s on 16 vCPUs (AMD EPYC).", "r²SCAN single point, 10 runs: from 46 s (8 atoms, 900 k-points) to 5.5 min (48 atoms, 150 k-points) on 16 vCPUs (AMD EPYC), summing to 30 min.", "r²SCAN relaxation in a fixed cell, 12 runs (48 atoms, 3×3×3 k-mesh): from 94 s (5 steps) to 2.4 min (6 steps) on 16 vCPUs (AMD EPYC), summing to 23 min.", "Together these used 15 vCPU-hours.", "Its runs, timed or not, include those on the perfect crystal, but not any shared ones behind its elements' energies and its competing phases."]}}